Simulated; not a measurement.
{"formula": "Zr2TaRu5Si2", "space_group": "P4/mbm", "property": "orbital make-up of the electronic states", "method": {"name": "r²SCAN, with Löwdin's projections of the states", "program": "our DFT code", "known_error": "In our tests on 61 crystals, our DFT code and VASP agreed within 0.05 eV on a centre and 1 point on a share nine times in ten, but another choice of orbitals often changes a share by 10 to 60% of itself, and typically moves a centre by 0.1 eV, or by 0.3 for an early metal's d and 0.7 for a metal's p."}, "notes": ["Our DFT code projects the states on free atoms' orbitals, made orthogonal by Löwdin's method, and our own script averages over energy, so counts and shares are approximate.", "A shell's centre is the mean energy of the middle 80% of its filled states, over all its element's atoms, and its marks are the means around their 10% and 90% points. Its count includes its share of the bonds, so a formally empty shell has one too.", "Energies are from the Fermi level, and states are counted down to −12 eV, or −17 for Zr 4d, Ta 5d and Si 3p. A shell may have gaps between its marks, so its centre is a mean and needn't be a level. Weight in a distant band can pull a mark far out, and the centre too.", "Densities of states are of both spins, and are converged to about 5%, except beside narrow peaks and in dips. Those at the Fermi level are averaged over about 0.1 eV, so beside a steep edge they take in its tail.", "The rest of the states lies in shells that aren't named, such as most elements' outer s, or in no orbital, as between the atoms. Most metals' empty p shells aren't projected on, so their neighbours' counts and shares take in part of that weight.", "These states are calculated without spin–orbit coupling, which would split Ta 5d."], "structure": {"cell": {"a": 9.71, "c": 3.272}, "sites": [["Zr", "4g", 0.1734, 0.6734, 0], ["Ta", "2a", 0, 0, 0], ["Ru", "2c", 0, 0.5, 0.5], ["Ru", "8j", 0.0701, 0.2088, 0.5], ["Si", "4g", 0.3757, 0.8757, 0]], "relaxed_in": "r²SCAN", "starting_structure": "a calculated one from the Alexandria database"}, "values": {"filled_shells": {"Zr 4d": {"electrons_per_atom": 2.8, "centre_eV": -2.97, "lower_mark_eV": -5.9, "upper_mark_eV": -1.0}, "Ta 5d": {"electrons_per_atom": 3.7, "centre_eV": -3.4, "lower_mark_eV": -5.2, "upper_mark_eV": -1.6}, "Ru 4d": {"electrons_per_atom": 7.4, "centre_eV": -3.2, "lower_mark_eV": -5.5, "upper_mark_eV": -1.4}, "Si 3p": {"electrons_per_atom": 2.7, "centre_eV": -4.92, "lower_mark_eV": -6.7, "upper_mark_eV": -2.0}}, "states_at_the_fermi_level_per_eV_per_atom": 0.42, "mean_states_per_eV_per_atom_in_ranges_from_the_fermi_level": {"−1.5 to 0 eV": 0.43, "−0.3 to 0 eV": 0.29, "0 to 0.3 eV": 0.45, "0 to 1.5 eV": 0.89}, "shares_at_the_fermi_level_percent": {"Ru 4d": 62, "Zr 4d": 23, "Si 3p": 4, "Ta 5d": 4, "the rest": 7}, "states_at_the_fermi_level_per_eV_per_atom_of_its_element": {"Zr 4d": 0.49, "Ta 5d": 0.16, "Ru 4d": 0.52, "Si 3p": 0.084}}, "ground_state": {"method": "r²SCAN", "program": "our DFT code", "energy_above_hull_meV_per_atom": 0, "magnetic_order": "none"}, "notes_on_the_results": {"notes": ["Within 1.5 eV of the Fermi level the density of states, per eV and atom and averaged over about 0.1 eV, is highest (1.24) at +1.20 eV. Within 1.5 eV of the Fermi level it is lowest (0.12) at −0.35 eV."]}, "run_times": {"this_property": ["Our DFT code, r²SCAN single point with density of states (20 atoms, 176 k-points, 980-point k-mesh for the density of states): 68 s on 16 vCPUs (Intel Xeon)."]}}